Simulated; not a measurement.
{"property": "capture of carriers at a defect's level", "host": "SiGe, ordered as zinc blende (the real alloy is random)", "formula": "SiGe", "space_group": "F-43m", "defect": "B on a site of Ge next to an interstitial H", "symbol": "B_Ge–H_i", "level": "(-1/-2)", "method": "Every value is calculated by DFT, and not measured, in our plane-wave PAW DFT code. Each is under its method's name: the screened hybrid HSE06; DD-r²SCAN, which is r²SCAN with a share of 1/ε∞ = 0.081 of unscreened exact exchange; the middle-range hybrid HISS; or plain r²SCAN, whose gap is too narrow. The cell has 216 sites, on r²SCAN's lattice, with a shifted 2×2×2 k-mesh and smooth cutoffs centred on 480 eV (HSE06 and HISS) and 510 eV (DD-r²SCAN and r²SCAN). The defect's runs and the band edges take large frozen cores for Ge. Each charge's start came from a search of many sites, shapes and spins in r²SCAN and HSE06, on an earlier build. HSE06 relaxed those starts. To find two states that a downhill path joins, one charge's structure is then given the other charge and relaxed. Each method relaxed both states at those spins, and followed each along the line through the minima, with closed shells kept unpolarised. Lower electronic states were searched for at both minima's structures, and not at the other points. The points take a looser SCF tolerance than the default, which moved a test's energy by under 0.2 meV. Where the carrier leaves its orbital on the defect, the difference of the two curves is extended as a straight line. Levels have Kumagai and Oba's correction (Phys. Rev. B 89, 195205), and count from that method's own band edges. Cross-sections follow Alkauskas, Yan and Van de Walle (Phys. Rev. B 90, 075202), on each method's anharmonic curves. All take HSE06's electron–phonon coupling with the bands within 26 meV of the edge, uncorrected for the cell's charge, and a point charge's Sommerfeld factor at HSE06's harmonic mean mass. That analysis is by our own code. There is no spin–orbit coupling, dispersion term, vibrational entropy or narrowing of the gap by vibrations.", "lab_check": {"result": "This kind missed most of the marks that were set before it was compared with measurements. Only its levels passed. The figures are HSE06's, mostly for Si, Ge and GaN, and no gate oxide or silicon nitride was checked.", "levels": "Passed in HSE06 and DD-r²SCAN, and missed in the other two. 55 of 57 were found, and missed by 0.13 eV on average (10% of the gap), and by up to 0.67. DD-r²SCAN's missed by 0.13, HISS's by 0.18 and r²SCAN's by 0.28. Differences within a host missed by 0.14 eV, which is 90% of their mean size, though those over 0.2 eV had the right sign in 93% of pairs. The only three in oxides (Ga₂O₃ and ZnO) were all about 0.4 eV too shallow (34 to 71% of their depth). HSE06's gaps of GaN and AlN are 8% too narrow, and the other hybrids' 5 to 16% too wide. Oxides' gaps may be further off.", "relaxation_energies": "Missed. 20 were too large by 0.17 eV on average (53% of the measured mean), as an offset and not a factor, and the other hybrids' were larger still. In GaN about 0.07 eV of that comes from how the measured ones are defined. Changes within a host were good to 28%, and those over 0.1 eV had the right sign in 96% of pairs. Ten phonon energies were 37% too low, largely as they leave out the ions beyond the cell.", "light": "Missed. All 16 energies were too low, by 0.45 eV on average (17%; DD-r²SCAN's missed by 12% and HISS's by 11%) and by up to 1.3 in ZnO, though changes over 0.2 eV within a host all had the right sign. Ten widths in GaN were within 11% on average, but their order was unreliable.", "cross_sections": "Missed badly. 30 of 44 got a value. The 16 that release under three times their relaxation energy were off by a median factor of 10, and by up to 10⁵. The other 14 were off by a median factor of about 6,000, and by up to 10¹⁰ or more, nearly all too low, as were all 7 at attractive centres.", "barriers": "Missed. The cross-sections' own had a value for only 11, which missed by 0.02 eV on average, or as much as their size. Of the 16 classical barriers on the curves, 8 were under 0.1 eV, and the rest were 0.12 to 2.3 eV. So a high barrier or a small cross-section here doesn't show that the real capture is slow."}, "known_error": "A random sample, of 69 levels of 25 defects, was repeated in HSE06 in a cell about twice as large, at one k-point. In gaps over 2 eV the levels moved by 0.3% of the gap on average, the relaxation energies by 1.5% of their mean and the barriers by 5% of theirs. In narrower gaps those were 1.3%, 7% and 27%, the last mostly in a few cases. Cross-sections typically moved under twofold, but at worst by over 10⁵ (in Ge). By the later, fuller set of those repeats, about one in nine distances between the minima, and one in seven Huang–Rhys factors, moved by 10% or more. Searching 26 crossings in all coordinates changed their barriers by about 20% of their mean, and lowered 5 by over 0.1 eV. In a small cell, VASP's HSE06 repeated 172 sums of the two relaxation energies to 0.3% of their mean in the wider gaps, and to 0.5% in the narrower. In one more it ended in another electronic state, and was 55% higher. A barrier that rests on an extended curve is rough. Searching 61 defects again, with three times the random moves, found a lower state at 7 of their 183 stable charges (4%).", "definitions": "Q is the mass-weighted distance along the straight line from the higher charge's minimum (x = 0) to the lower's (x = 1). A charge's relaxation energy is its energy at the other's structure above its own minimum. Its phonon energy is from the cell's curvature along Q about that minimum, and its Huang–Rhys factor counts the phonons in its relaxation. A barrier on the curves is the least classical energy at which the two states meet, with the carrier at its band's edge. Tunnelling or a crossing off the line can make a real activation energy far lower, and a repulsive centre's field adds to it. Marcus's is (released − λ)²/4λ, for the mean relaxation energy λ, where the two are within twofold. A capture is inverted if it releases more than the final charge's relaxation energy. Light's energies are vertical ones, between the level and that band's edge. They're given where they lie in the gap and both charges keep the carrier on the defect, and don't show that it glows. A width is at half height, for a Gaussian. It takes one vibration along the line for all those in the cell, and so is narrower than they would give wherever soft and stiff ones both take part. A cross-section is for direct capture by many phonons alone, into one final structure, and is the coefficient over √(3kT/m), with the density-of-states mass. It leaves out capture through excited or hydrogen-like states, other vibrations, Auger capture and light, so a real one can be far larger. The carrier is taken to be in its band, though many oxides trap holes by themselves. A host's atom between the sites, with an empty site beside it, has sometimes just swung aside by about 1 Å, with its bonds whole. A small v is a vacancy.", "notes_with_values_in_HSE06_unless_they_name_another_method": ["Some of these results are doubtful; see the notes after them."], "band_gap_eV": {"HSE06": 1.09, "DD-r²SCAN": 1.1, "HISS": 1.35, "r²SCAN": 0.77}, "level_above_valence_band_eV": {"HSE06": 0.43, "DD-r²SCAN": 0.43, "HISS": 0.67, "r²SCAN": 0.26}, "distance_between_the_minima_u½Å": {"HSE06": 2.32, "DD-r²SCAN": 2.23, "HISS": 2.98, "r²SCAN": 1.75}, "longest_move_of_an_atom_Å": {"HSE06": 0.22, "DD-r²SCAN": 0.21, "HISS": 0.3, "r²SCAN": 0.15}, "states": [{"charge": -1, "net_spin_μB": 1, "structure_in_HSE06": "One H lies between the sites, with 1 Si at 1.55 Å. One B lies on a 4-fold site of Ge, with 4 Si at 2.06 to 2.08 Å and 1 H at 2.67 Å. Those two atoms are 2.67 Å apart.", "relaxation_energy_eV": {"HSE06": 0.14, "DD-r²SCAN": 0.13, "HISS": 0.21, "r²SCAN": 0.06}, "phonon_energy_meV": {"HSE06": 15, "DD-r²SCAN": 15, "HISS": 15, "r²SCAN": 15}, "Huang_Rhys_factor": {"HSE06": 9.2, "DD-r²SCAN": 8.4, "HISS": 14.0, "r²SCAN": 3.8}}, {"charge": -2, "net_spin_μB": 0, "structure_in_HSE06": "One H lies between the sites, with 1 Si at 1.62 Å. One B lies on a 4-fold site of Ge, with 4 Si at 2.06 to 2.08 Å and 1 H at 2.61 Å. Those two atoms are 2.61 Å apart.", "relaxation_energy_eV": {"HSE06": 0.24, "DD-r²SCAN": 0.22, "HISS": 0.36, "r²SCAN": 0.13}, "phonon_energy_meV": {"HSE06": 21, "DD-r²SCAN": 20, "HISS": 21, "r²SCAN": 20}, "Huang_Rhys_factor": {"HSE06": 12.0, "DD-r²SCAN": 11.0, "HISS": 17.0, "r²SCAN": 6.8}}], "electron_capture": {"reaction": "B_Ge–H_i(-1) + e⁻ → B_Ge–H_i(-2)", "centre": "repulsive", "energy_released_eV": {"HSE06": 0.66, "DD-r²SCAN": 0.67, "HISS": 0.68, "r²SCAN": 0.52}, "barrier_rests_on_an_extended_curve_in": "DD-r²SCAN, HISS and r²SCAN", "barrier_on_the_curves_eV": {"HSE06": 0.13, "DD-r²SCAN": 0.17, "HISS": 0.07, "r²SCAN": 0.18}, "Marcus's_barrier_eV": {"HSE06": 0.3, "DD-r²SCAN": 0.36, "HISS": 0.14}, "emitted_light_eV": {"HSE06": 0.42, "DD-r²SCAN": 0.45, "HISS": 0.33, "r²SCAN": 0.38}, "its_width_at_0_K_eV": {"HSE06": 0.17, "DD-r²SCAN": 0.16, "HISS": 0.19, "r²SCAN": 0.13}, "absorbed_light_that_frees_the_carrier_eV": {"HSE06": 0.8, "DD-r²SCAN": 0.8, "HISS": 0.9, "r²SCAN": 0.58}, "direct_multiphonon_cross_section_at_300_K_cm²": {"HSE06": 1.7e-18, "DD-r²SCAN": 5.4e-19, "HISS": 1.7e-17, "r²SCAN": 4.1e-19}, "its_range_among_the_hybrids_in_decades": 1.5, "in_HSE06": {"coupling_eV_per_u½Å": 0.0062, "coupling_taken_at": "B_Ge–H_i(-2)", "Sommerfeld_factor_at_300_K": 0.045, "coefficient_at_300_K_cm³_per_s": 3.5e-11, "cross_section_cm²": {"150 K": 3.3e-20, "450 K": 9e-18}, "its_activation_energy_near_300_K_eV": 0.12}}, "hole_capture": {"reaction": "B_Ge–H_i(-2) + h⁺ → B_Ge–H_i(-1)", "centre": "attractive", "energy_released_eV": {"HSE06": 0.43, "DD-r²SCAN": 0.43, "HISS": 0.67, "r²SCAN": 0.26}, "barrier_rests_on_an_extended_curve_in": "HSE06, DD-r²SCAN and r²SCAN", "barrier_on_the_curves_eV": {"HSE06": "0.2 to 0.4, by where the extension begins", "DD-r²SCAN": "0.3 to 0.4, by where the extension begins", "HISS": "not found, as the level stops moving", "r²SCAN": "0.3 to 0.6, by where the extension begins"}, "Marcus's_barrier_eV": {"HSE06": 0.08, "DD-r²SCAN": 0.1, "HISS": 0.13}, "emitted_light_eV": {"HSE06": 0.29, "DD-r²SCAN": 0.3, "HISS": 0.45, "r²SCAN": 0.2}, "its_width_at_0_K_eV": {"HSE06": 0.09, "DD-r²SCAN": 0.09, "HISS": 0.1, "r²SCAN": 0.05}, "absorbed_light_that_frees_the_carrier_eV": {"HSE06": 0.67, "DD-r²SCAN": 0.64, "HISS": 1.03, "r²SCAN": 0.39}, "no_cross_section": "The curves give none."}, "agreement_between_methods": {"the_level_lies": {"in the gap's lower half": "HSE06, DD-r²SCAN, HISS and r²SCAN"}, "the_electron's_capture_is": {"inverted": "HSE06, DD-r²SCAN, HISS and r²SCAN"}, "the_hole's_capture_is": {"inverted": "HSE06, DD-r²SCAN, HISS and r²SCAN"}, "range_of_λ_among_the_hybrids_as_percent_of_its_mean": 53}, "atoms_in_HSE06": {"orbital_that_takes_the_carrier": "By Löwdin's projections at x = 0.5 and one k-point, which can make like atoms differ, it has 33% on Ge7 (mostly p) and 6% on H1 (mostly s), and 20% on the half of the atoms that is furthest from the defect.", "bonds_and_near_distances_that_change_most_Å_from_-1_to_-2": ["Ge7–Si1 3.018 → 2.700", "Si1–H1 1.550 → 1.622", "Ge7–Si7 2.402 → 2.428", "Ge6–Si4 2.428 → 2.451", "Si1–Ge1 2.431 → 2.416", "Ge2–Si1 2.431 → 2.416"], "columns": "atom | place at x = 0, in Å from the defect's middle | move to x = 1, in Å | moments at x = 0 and 1, in μB", "nearest_atoms": ["B1 | -0.08 -1.33 -0.08 | 0.01 0.00 0.01 | 0.01 0.00", "H1 | 0.08 1.33 0.08 | -0.01 -0.06 -0.01 | 0.03 0.00", "Si1 | 0.87 0.25 0.87 | 0.06 -0.05 0.06 | 0.06 0.00", "Si2 | 1.17 -2.48 -1.24 | 0.01 0.00 0.02 | 0.00 0.00", "Si3 | -1.24 -2.48 1.17 | 0.02 0.00 0.01 | 0.00 0.00", "Si4 | -1.25 -0.08 -1.25 | 0.04 0.04 0.04 | 0.01 0.00", "Si5 | 1.39 2.87 -1.42 | -0.02 0.00 0.00 | 0.02 0.00", "Si6 | -1.42 2.87 1.39 | 0.00 0.00 -0.02 | 0.02 0.00", "Ge1 | -0.04 1.46 2.77 | 0.00 0.01 -0.03 | 0.03 0.00", "Ge2 | 2.77 1.46 -0.04 | -0.03 0.01 0.00 | 0.03 0.00", "Ge3 | -0.03 1.44 -2.73 | 0.00 0.01 -0.01 | 0.01 0.00", "Ge4 | -2.73 1.44 -0.03 | -0.01 0.01 0.00 | 0.01 0.00", "Ge5 | -0.01 4.24 -0.01 | -0.01 0.01 -0.01 | 0.01 0.00", "Ge6 | -2.76 -1.25 -2.76 | 0.03 0.02 0.03 | 0.00 0.00", "Ge7 | 2.72 -1.23 2.72 | -0.14 0.10 -0.14 | 0.34 0.00", "Si7 | 4.12 0.13 4.12 | -0.05 -0.06 -0.05 | 0.04 0.00"]}, "curves_in_HSE06": {"columns": "x | Q in u½Å | the cell's energy in eV above its own minimum, of B_Ge–H_i(-1) | of B_Ge–H_i(-2). Brackets mark a point that the curve leaves out, as one charge's electrons are changing their state there or before it, and a dash one that wasn't obtained.", "points": ["-4.11 | -9.55 | 2.617 | –", "-2.96 | -6.86 | 1.375 | (2.468)", "-1.97 | -4.56 | 0.610 | (1.620)", "-1.01 | -2.35 | 0.155 | 0.847", "0.00 | 0.00 | 0.000 | 0.238", "0.25 | 0.58 | 0.009 | 0.139", "0.50 | 1.16 | 0.034 | 0.064", "0.75 | 1.74 | 0.076 | 0.017", "1.00 | 2.32 | 0.136 | 0.000", "1.74 | 4.03 | (0.431) | 0.175", "2.32 | 5.39 | (0.933) | 0.663", "2.81 | 6.53 | – | 1.471", "3.25 | 7.55 | – | 2.685"]}, "host_crystal": {"primitive_cell_Å": ["2.7734 -2.7734 0.0000", "-2.7734 0.0000 -2.7734", "2.7734 2.7734 0.0000"], "supercell_matrix": [[3, 6, 3], [3, 0, 3], [3, 0, -3]], "nearest_image_Å": 16.6, "means_over_directions_in_HSE06": {"optical_permittivity": 12.37, "static_permittivity": 12.4}, "masses_of_one_band_and_valley_in_HSE06": {"electron": {"density_of_states": 0.33, "harmonic_mean": 0.26}, "hole": {"density_of_states": 0.46, "harmonic_mean": 0.16}}}, "notes_on_the_results": {"notes_with_values_in_HSE06_unless_they_name_another_method": ["This B_Ge–H_i(-1) lies 0.33 eV above the lowest that was found at that charge, and so is metastable. The level between the two charges' lowest states is at 0.76 eV from the valence band's edge.", "B_Ge–H_i(-1) is never the lowest charge (a negative U), by at least 0.20 eV: 0 and -2 are equal at 0.96 eV from the valence band's edge.", "In the search for starts this pair at -2 lay above its separated parts at every Fermi level, so there it isn't bound, and would last only while they can't move.", "In HISS the level stops moving along the line before it reaches the valence band. An excited state, which an extended curve may follow, or other motions could still take it there, so this doesn't show that holes are captured slowly.", "In r²SCAN part of the carrier's orbital lies far from the defect's middle, so its values may depend on the cell's size."]}, "run_times": ["HSE06 relaxation and search for lower electronic states in our DFT code, 4 runs (217 atoms): 53 to 69 s each on one H100.", "HSE06 in our DFT code: both charges' relaxations, the points of both curves, and the searches for lower electronic states (217 atoms): 535 s on one H100.", "HSE06 relaxation of the perfect supercell, and band edges in the primitive cell, in our DFT code (216 atoms): 21 s on one H200.", "HSE06 electron–phonon couplings with the band edges in our DFT code (217 atoms): 584 s on one H100.", "DD-r²SCAN in our DFT code: both charges' relaxations, the points of both curves, and the searches for lower electronic states (217 atoms): 734 s on one H100.", "DD-r²SCAN relaxation of the perfect supercell, and band edges in the primitive cell, in our DFT code (216 atoms): 23 s on one H200.", "HISS in our DFT code: both charges' relaxations, the points of both curves, and the searches for lower electronic states (217 atoms): 579 s on one H100.", "HISS relaxation of the perfect supercell, and band edges in the primitive cell, in our DFT code (216 atoms): 36 s on one H200.", "r²SCAN in our DFT code: both charges' relaxations, the points of both curves, and the searches for lower electronic states (217 atoms): 4,523 s on 32 vCPUs (Intel Xeon 6975P-C).", "r²SCAN relaxation of the perfect supercell, and band edges in the primitive cell, in our DFT code (216 atoms): 63 s on 32 vCPUs (AMD EPYC)."]}